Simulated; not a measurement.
{"formula": "HfPdPt", "space_group": "P-3m1", "property": "optical response and colour of a metal", "method": {"name": "r²SCAN", "program": "dft", "known_error": "In our tests on 21 metals, its reflectance near 633 nm missed the measured one by 4 percentage points in the median, but by 19 to 28 in copper, TiN and AuAl₂, and in an earlier test by 38 in VN."}, "notes": ["The spectrum is that of independent particles, without local fields or spin–orbit coupling. The free electrons' damping isn't calculated, but taken as 0.1 eV. The transitions between bands are smeared by 0.1 eV, and their lifetimes, which would smooth peaks and dips, are left out.", "A reflectance is a flat surface's at normal incidence, and the colour is that of its mirror reflection in daylight. They and ε are means over polarisations. The film is free-standing and has that mean ε, and the sunlight is AM1.5G. The sphere is far smaller than the wavelength, and a value for a range is a mean over photon energy. The dip is the lowest clear local minimum from 390 to 750 nm, and its place is only rough.", "The lowest plasmon is taken as the first energy at which ε₁ rises through zero with an ε₂ under 2, or under 5 if that zero is sharp. The strongest peak of energy loss can lie far higher. Over 8 eV ε₁ often grazes zero, so the plasmon can be many eV wide, and another zero could have counted. Its energy hasn't been tested against measurement.", "The remaining notes are on the crystal's structure and ground state.", "The crystal's structure is within 0.1 Å of space group P6_3/mmc."], "structure": {"cell": {"a": 4.633, "c": 5.503}, "sites": [["Hf", "2d", "1/3", "2/3", 0.2486], ["Pd", "1a", 0, 0, 0], ["Pd", "1b", 0, 0, 0.5], ["Pt", "2d", "1/3", "2/3", 0.749]], "relaxed_in": "r²SCAN", "starting_structure": "a calculated one from the Alexandria database"}, "values": {"unscreened_plasma_energy_of_free_electrons_eV": 5.48, "least_unscreened_plasma_energy_over_polarisations_eV": 5.41, "polarisation_of_plasmon_and_onset": "none, as they are those of the mean ε", "lowest_plasmon_eV": 13.24, "interband_onset_eV": null, "reflectance_percent": {"450 nm": 50, "550 nm": 47, "633 nm": 46, "650 nm": 47}, "permittivity_at_633_nm": {"ε1": 1.7, "ε2": 14}, "dip_in_reflectance": {"wavelength_nm": 600, "reflectance_percent": 45}, "interband_ε2": {"0.5 eV": 72, "0.75 eV": 26, "1 eV": 19, "1.25 eV": 16, "1.5 eV": 15, "2 eV": 14, "3 eV": 12, "5 eV": 12}, "colour_CIELAB": {"L*": 74, "a*": -1, "b*": -3, "C*": 4}, "sunlight_absorbed_by_an_opaque_piece_percent": 41, "daylight_through_a_10_nm_film_percent": 27, "width_of_hyperbolic_range_eV": 0.0, "absorption_of_a_small_sphere_in_water_um2_per_um3": {"400 to 700 nm": 16, "700 to 1350 nm": 7.5}, "mean_interband_ε2_from_800_to_2500_nm": 24}, "ground_state": {"method": "r²SCAN", "program": "dft", "energy_above_hull_meV_per_atom": 69, "magnetic_order": "none"}, "notes_on_the_results": {"notes": ["The free electrons' plasma energy is 5.48 eV (5.4 across c and 5.6 along c). The mean ε₁ first rises through zero at 1.78 eV, but with an ε₂ of 15 that is too damped to count as a plasmon. The lowest zero that is sharp, or has little loss, is the plasmon at 13.24 eV.", "Up to 8 eV, the mean ε₂ of the transitions between bands has local peaks of 19 at 2.5 eV and 16 at 5.2 eV. It is already over 1 at 0.3 eV, the lowest energy that is looked at, so no onset is given. A clear window, in which it stays under 1 just above the plasmon, is looked for only where the plasmon lies under 5 eV.", "At 633 nm, by axis, ε is 3.0 + 13i across c and −0.84 + 16i along c. Depending on the polarisation, it reflects 43% across c and 51% along c, a contrast of 8 points.", "Between 0.5 and 5 eV, a small sphere of it in water absorbs with its most prominent peak at 4.64 eV, where its cross-section for each volume is 41 μm² per μm³ and ε is −2.1 + 9.1i for the polarisation that absorbs most. The sphere's plasmon needs ε₁ near −3.5 and a small ε₂.", "From 3.72 eV to 5.25 eV, ε₁ is negative for one polarisation and positive for another, and that is the widest of several such stretches. But to count as hyperbolic it has to be larger in size than ε₂ in both, and no such range is 0.05 eV wide. Within that stretch it comes nearest at 4.40 eV, where ε is 2.8 + 8.6i across c and −3.1 + 9.8i along c."]}, "run_times": {"this_property": ["r²SCAN single point with independent-particle optics (6 atoms, 800 k-points, 125 bands, k·p interpolation between the k-points): 3.3 min on 4 vCPUs (Intel Xeon)."]}}